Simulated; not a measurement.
{"material": "amorphous Hf₉₂Sr₈ oxide", "family": "amorphous high-κ oxides", "design": {"base": "Hf", "second": "Sr", "second_percent": 8, "third": null, "third_percent": 0, "fourth": null, "fourth_percent": 0, "nitrogen": 0}, "nominal_atomic_percent": {"Hf": 31.51, "O": 65.75, "Sr": 2.74}, "method": "One cell of this glass, which learned potentials quenched from the melt and DFT then relaxed. One cell's values scatter about the glass's. Springs kept the hot anions from pairing. So fast a quench leaves more disorder than a real glass has, and the composition may really crystallise or unmix. VASP then calculated the cells in r²SCAN+rVV10 at one k-point, without spin. A cell counts as relaxed if no force is over 0.15 eV/Å. A learned potential proposes how the ions follow a strain or a field, and directions in which it slides are pinned. That can leave one cell's modulus a fifth too high. The moduli are Voigt's averages, an upper bound. Neighbours are counted within 1.32 times the cation's usual distance to its three nearest anions, and their means are over the cations. The mean bond length averages each kind of bond's median. The formation energy is from the elements' crystals and molecules, whose runs had their own cutoff and k-meshes, with no correction. The electrons' responses are plain r²SCAN's. The spectrum is of independent electrons on a finer mesh, with the empty bands raised by HSE06's shift. Tauc's line is fitted where α is 30,000 to 200,000 per cm, and no gap is given where it ends well below the cells' lowest transitions. The index is at 633 nm, from ε∞ in a finite field, with that spectrum's dispersion.", "check_against_measurements": {"summary": "Against measurements on dense films and bulk glasses of oxides and oxynitrides, this method's mean error, and its root-mean-square error in a change, were: density 1% low and 5% (45 cases); Young's modulus 18% low and 21% (29 cases); index 1% high and 3% (34 cases); dielectric constant κ 3% low and 37% (76 cases); Tauc gap 13% low and 23% (31 cases, and 1 with no value). Over amorphous materials of all sorts, they were 1% high and 2% for 50 bond lengths, and 1% high and 13% for 53 coordination numbers. No formation energy or thermal conductivity was compared.", "properties": {"density": {"bar": "met", "least_change_taken_as_resolved": "12%"}, "Young's modulus": {"bar": "missed, with an error in a change of 21% (23% among films), against a bar of 11% and 64% for predicting no change", "least_change_taken_as_resolved": "26%"}, "refractive index": {"bar": "missed, with an error in a change of 4.1% among films, against a bar of 3.5% and 19% for predicting no change", "least_change_taken_as_resolved": "7%"}, "dielectric constant κ": {"bar": "missed, with an error in a change of 37% (45% among films), against a bar of 15% and 90% for predicting no change", "least_change_taken_as_resolved": "57%"}, "Tauc gap": {"bar": "missed, with an error in a change of 23%, against a bar of 9% and 39% for predicting no change", "least_change_taken_as_resolved": "26%"}, "mean bond length": {"bar": "missed, with an error in a change of 2.7% among films, against a bar of 2% and 22% for predicting no change", "least_change_taken_as_resolved": "4%"}, "mean coordination number": {"bar": "missed, with an error in a change of 13% (15% among films), against a bar of 10% and 69% for predicting no change", "least_change_taken_as_resolved": "17%"}}}, "atoms_in_the_cell": {"Hf": 32, "O": 66, "Sr": 2}, "density_g_per_cm3": 9.531, "youngs_modulus_gpa": 160.885, "mean_coordination": 6.735, "mean_bond_length_angstrom": 2.148, "formation_energy_ev_per_atom": -3.739, "static_dielectric_constant": 21.131, "refractive_index": 2.105, "tauc_gap_ev": 5.406, "bulk_modulus_gpa": 138.951, "shear_modulus_gpa": 61.546, "electronic_dielectric_constant": 4.303, "hse06_gap_between_levels_at_gamma_ev": 5.017, "failures": [], "structure_from_the_learned_potential": {"cubic_cell_side_angstrom": 10.741, "positions_angstrom": {"Hf": [[2.987, 10.395, 8.643], [4.204, 9.468, 2.868], [7.773, 3.876, 6.653], [0.372, 4.668, 8.518], [5.849, 1.03, 6.596], [5.972, 6.862, 0.952], [10.423, 1.156, 7.238], [4.983, 7.399, 8.09], [9.263, 1.046, 4.33], [7.279, 10.466, 2.02], [10.177, 6.605, 0.885], [6.448, 2.822, 3.754], [2.481, 6.166, 6.691], [1.514, 1.008, 2.812], [2.881, 5.096, 10.5], [7.996, 8.87, 5.822], [10.204, 9.707, 10.405], [2.813, 6.594, 3.204], [6.023, 9.889, 9.951], [8.151, 1.427, 9.519], [8.177, 5.841, 3.218], [3.364, 3.662, 2.984], [0.319, 3.823, 4.234], [4.123, 1.551, 0.425], [0.743, 2.087, 10.493], [2.202, 8.614, 0.724], [5.612, 6.511, 4.985], [8.35, 4.087, 0.622], [8.257, 6.604, 8.864], [10.554, 8.8, 3.363], [5.756, 4.196, 9.205], [10.257, 6.495, 6.031]], "O": [[3.328, 10.374, 1.166], [0.488, 0.427, 1.035], [1.459, 9.359, 9.748], [3.059, 0.059, 3.76], [9.558, 5.313, 9.976], [6.836, 5.409, 7.872], [10.487, 2.215, 3.088], [4.494, 5.884, 6.722], [8.78, 7.599, 7.223], [0.084, 8.619, 1.253], [6.203, 8.847, 1.069], [6.971, 2.914, 10.184], [10.137, 0.592, 9.217], [4.903, 2.568, 2.315], [9.33, 5.056, 7.403], [6.037, 6.38, 2.856], [10.064, 8.343, 5.251], [6.921, 5.372, 10.458], [3.936, 5.196, 4.277], [6.75, 4.694, 4.932], [3.888, 7.705, 1.557], [5.057, 2.231, 5.125], [3.124, 8.009, 7.383], [9.76, 4.81, 1.86], [0.397, 10.641, 4.094], [1.102, 4.583, 6.099], [6.694, 7.909, 9.295], [1.492, 0.264, 7.259], [5.848, 10.292, 3.305], [6.099, 7.931, 6.494], [4.148, 3.418, 10.207], [4.066, 0.238, 6.944], [4.644, 0.604, 9.438], [0.654, 6.618, 7.662], [8.796, 9.854, 3.302], [1.573, 4.946, 3.122], [6.016, 0.67, 0.672], [8.073, 6.77, 1.33], [2.361, 2.394, 1.445], [1.575, 6.955, 5.035], [3.622, 5.187, 1.638], [6.973, 0.157, 8.434], [6.791, 10.411, 5.636], [4.149, 7.882, 4.266], [10.481, 2.287, 5.599], [4.606, 6.046, 9.745], [8.29, 10.392, 0.081], [6.095, 2.967, 7.568], [9.451, 5.011, 4.752], [1.564, 6.665, 0.375], [2.113, 2.577, 4.157], [4.29, 8.885, 9.452], [1.896, 8.503, 2.855], [2.394, 1.233, 9.778], [7.617, 7.291, 4.587], [9.29, 10.659, 6.129], [7.763, 1.487, 2.899], [7.787, 2.306, 5.295], [9.528, 7.865, 9.963], [1.107, 4.095, 10.45], [7.344, 4.106, 2.377], [2.445, 4.971, 8.419], [8.703, 2.37, 7.843], [9.985, 6.95, 2.967], [9.442, 2.503, 0.056], [0.633, 2.717, 8.341]], "Sr": [[2.751, 2.496, 6.535], [2.234, 9.421, 5.57]]}}, "structure_relaxed_by_dft": {"cubic_cell_side_angstrom": 10.655, "positions_angstrom": {"Hf": [[2.877, 10.369, 8.398], [4.54, 9.499, 2.624], [7.928, 3.478, 6.262], [0.247, 4.742, 8.66], [5.933, 0.885, 7.255], [5.834, 6.585, 1.056], [10.253, 1.121, 7.33], [4.932, 7.269, 8.032], [9.247, 1.006, 4.382], [7.768, 9.885, 2.14], [10.175, 6.59, 1.214], [6.354, 2.074, 3.145], [2.108, 6.494, 6.643], [1.466, 1.189, 2.813], [2.918, 4.866, 10.35], [7.886, 8.923, 5.933], [10.243, 9.584, 10.64], [2.825, 6.769, 3.132], [5.872, 9.674, 10.14], [8.009, 1.225, 9.746], [7.996, 5.59, 3.402], [3.61, 3.693, 2.878], [0.325, 4.167, 3.794], [4.15, 1.535, 0.192], [0.702, 2.027, 10.399], [2.601, 8.223, 0.166], [5.544, 6.424, 5.058], [8.289, 4.035, 0.698], [8.124, 6.607, 9.067], [10.6, 8.537, 3.716], [5.776, 4.206, 8.997], [9.637, 6.323, 6.066]], "O": [[3.89, 10.161, 0.763], [0.559, 0.422, 1.127], [1.435, 9.349, 9.71], [3.097, 0.065, 3.254], [9.487, 5.282, 10.128], [6.513, 5.759, 7.958], [10.43, 2.284, 3.223], [4.147, 5.939, 6.637], [8.493, 7.613, 7.434], [9.627, 8.757, 1.843], [6.207, 8.695, 1.413], [7.012, 2.97, 9.97], [10.02, 0.49, 9.312], [4.931, 2.562, 1.743], [9.033, 4.88, 7.533], [6.062, 6.295, 3.006], [10.056, 8.199, 5.582], [6.817, 5.276, 10.469], [3.844, 5.355, 4.179], [6.678, 4.772, 5.203], [3.979, 7.63, 1.572], [4.819, 2.783, 4.235], [2.977, 8.221, 7.306], [9.782, 4.635, 2.043], [0.475, 10.517, 4.05], [0.88, 5.225, 5.522], [6.521, 7.749, 9.658], [1.363, 0.2, 7.169], [6.025, 0.009, 3.126], [5.929, 7.946, 6.459], [4.102, 3.288, 9.703], [3.948, 0.683, 6.792], [4.739, 0.51, 9.085], [0.351, 6.579, 7.637], [8.58, 9.551, 3.977], [1.732, 5.114, 2.637], [6.266, 0.776, 0.428], [8.08, 6.442, 1.483], [2.434, 2.365, 1.347], [1.75, 7.6, 4.625], [4.093, 5.124, 1.379], [7.009, 10.374, 8.581], [6.504, 10.379, 5.853], [4.307, 8.089, 4.08], [9.934, 2.407, 5.799], [4.464, 5.959, 9.602], [8.263, 10.071, 0.154], [5.899, 3.023, 7.275], [9.146, 4.62, 4.829], [1.663, 6.51, 10.507], [2.077, 2.876, 4.035], [4.123, 8.687, 9.41], [1.364, 7.987, 1.938], [2.376, 1.202, 9.636], [7.758, 7.058, 4.88], [9.16, 10.559, 6.209], [8.224, 1.105, 2.561], [7.51, 2.079, 4.88], [9.644, 7.717, 10.16], [1.092, 3.994, 10.435], [7.296, 3.813, 2.451], [2.247, 4.964, 8.178], [8.163, 1.921, 7.778], [9.978, 6.609, 3.377], [9.344, 2.409, 0.189], [0.292, 2.762, 8.405]], "Sr": [[3.465, 3.204, 6.239], [2.694, 9.772, 5.381]]}}, "run_times": ["melt and quench on the learned potential PET-MAD-S 1.6 (with VASP's single points, to correct its pressure), 6 runs (99 to 102 atoms): 3,470 to 11,429 s each on 4 vCPUs (AMD EPYC, Intel Xeon).", "r²SCAN+rVV10 relaxation in VASP, 6 runs (99 to 102 atoms): 352 to 3,024 s each on 16 vCPUs (AMD EPYC, Intel Xeon).", "r²SCAN response to a field in VASP, 4 runs (99 to 102 atoms): 744 to 2,336 s each on 16 vCPUs (AMD EPYC, Intel Xeon).", "r²SCAN+rVV10 force constants in VASP, 4 runs (99 to 102 atoms): 792 to 1,250 s each on 16 vCPUs (AMD EPYC).", "r²SCAN+rVV10 elastic constants in VASP, 6 runs (99 to 102 atoms): 1,091 to 1,720 s each on 16 vCPUs (AMD EPYC, Intel Xeon).", "HSE06 levels in VASP, 4 runs (99 to 102 atoms): 174 to 356 s each on 16 vCPUs (AMD EPYC).", "r²SCAN optical spectrum in VASP, 4 runs (99 to 102 atoms): 684 to 1,121 s each on 16 vCPUs (AMD EPYC, Intel Xeon)."]}